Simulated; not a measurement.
{"formula": "HgN2F2", "space_group": "C2/m", "property": "Bader charges", "method": {"name": "r²SCAN+rVV10, with Bader's analysis of the density", "program": "our DFT code", "known_error": "In our tests on over 100 crystals, our DFT code's and VASP's mean charges of an element differed by 0.01 e in the median, and by about 0.3 e at most, in perchlorates, where our DFT code's match a calculation with all the electrons."}, "notes": ["A Bader charge is not an oxidation state: in a salt it's usually smaller, and in an alloy it also counts how the atoms share the space.", "Our own script averages the atoms' charges, and gives any maximum of the density on a bond between two like atoms of a non-metal or metalloid to those atoms.", "The values leave out spin–orbit coupling.", "The remaining notes are on the crystal's structure and ground state.", "The gap in r²SCAN+rVV10 is typically 20 to 30% too narrow, by our tests.", "With spin–orbit coupling a gap in r²SCAN+rVV10 is usually too narrow, so it needn't be nearer the real one than the gap without."], "structure": {"cell": {"a": 6.349, "b": 3.65, "c": 7.223, "beta": 96.71}, "sites": [["Hg", "2a", 0, 0, 0], ["N", "4i", 0.0295, 0, 0.4319], ["F", "4i", 0.3169, 0, 0.8671]], "relaxed_in": "r²SCAN+rVV10", "starting_structure": "a calculated one from the Alexandria database"}, "values": {"mean_charges_e": {"Hg": 1.34, "N": 0.0, "F": -0.67}, "mean_basin_volumes_Å3": {"Hg": 18.2, "N": 17.3, "F": 14.5}}, "ground_state": {"method": "r²SCAN+rVV10", "program": "our DFT code", "energy_above_hull_meV_per_atom": 73, "magnetic_order": "none"}, "run_times": {"this_property": ["Our DFT code, r²SCAN+rVV10 single point with Bader charges (5 atoms, 500 k-points): 13 s on 4 vCPUs (Intel Xeon)."]}}